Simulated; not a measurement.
{"formula": "CaPd2Ag10", "space_group": "Fmmm", "property": "electric field gradients and quadrupole couplings", "method": {"name": "r²SCAN", "program": "our DFT code", "known_error": "In our tests on 74 crystals, 83 quadrupole couplings of various elements lay typically 10% from the measured ones, and within 25% four times in five, though small ones can be far off."}, "notes": ["The gradients are for atoms at rest. Vzz is the tensor's principal value of largest size. A coupling is the size of eQVzz/h, for the isotope's tabulated quadrupole moment Q (Stone, IAEA, INDC(NDS)-0833, 2021). A site's number counts its element's sites in the structure's order.", "The gradient at Pd is what is left of large parts that cancel. In our repeats of gradients over 0.3 × 10²¹ V/m² that passed our other checks, our DFT code's and VASP's sizes differed by over a quarter at 3 of 36 sites of Pd and 12 of 55 of Pt."], "caution": "Some of these results are doubtful; see the notes after them.", "structure": {"cell": {"a": 5.449, "b": 13.143, "c": 13.438}, "sites": [["Ca", "4a", 0, 0, 0], ["Pd", "8e", 0.25, 0.25, 0], ["Ag", "8d", 0.25, 0, 0.25], ["Ag", "16m", 0, 0.1093, 0.3921], ["Ag", "16m", 0, 0.1781, 0.172]], "relaxed_in": "r²SCAN", "starting_structure": "a calculated one from the Alexandria database"}, "values": {"sites": {"Ca": {"Vzz_1e21_V_per_m2": -0.62, "asymmetry": 0.51, "Vzz_axis": "along b", "isotope": "43Ca", "quadrupole_coupling_size_MHz": 0.609, "highest_NQR_line_MHz": 0.127}, "Pd": {"Vzz_1e21_V_per_m2": -4.89, "asymmetry": 0.76, "isotope": "105Pd", "quadrupole_coupling_size_MHz": 78.0, "highest_NQR_line_MHz": 21.5}, "Ag1": {"Vzz_1e21_V_per_m2": -6.18, "asymmetry": 0.68}, "Ag2": {"Vzz_1e21_V_per_m2": -7.95, "asymmetry": 0.12}, "Ag3": {"Vzz_1e21_V_per_m2": 5.0, "asymmetry": 0.93}}}, "ground_state": {"method": "r²SCAN", "program": "our DFT code", "energy_above_hull_meV_per_atom": 56, "magnetic_order": "none"}, "notes_on_the_results": {"notes": ["At Ca, a coarser mesh of k-points changes the gradient by 12%.", "At Pd, Ag1, Ag2 and Ag3, a coarser mesh of k-points may change the gradient by up to a quarter, or by 0.04 × 10²¹ V/m² where it is small.", "Where the asymmetry is near 1, Vzz's sign and axis say little."]}, "run_times": {"this_property": ["Our DFT code, r²SCAN single point with electric field gradients, 2 runs (13 atoms): 16 s (384 k-points) and 17 s (864 k-points) on 16 vCPUs."]}}